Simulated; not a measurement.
{"formula": "BaAg2Al6", "space_group": "P4/mmm", "property": "optical response and colour of a metal", "method": {"name": "r²SCAN", "program": "dft", "known_error": "In our tests on 21 metals, its reflectance near 633 nm missed the measured one by 4 percentage points in the median, but by 19 to 28 in copper, TiN and AuAl₂, and in an earlier test by 38 in VN."}, "notes": ["The spectrum is that of independent particles, without local fields or spin–orbit coupling. The free electrons' damping isn't calculated, but taken as 0.1 eV. The transitions between bands are smeared by 0.1 eV, and their lifetimes, which would smooth peaks and dips, are left out.", "A reflectance is a flat surface's at normal incidence, and the colour is that of its mirror reflection in daylight. They and ε are means over polarisations. The film is free-standing and has that mean ε, and the sunlight is AM1.5G. The sphere is far smaller than the wavelength, and a value for a range is a mean over photon energy. The dip is the lowest clear local minimum from 390 to 750 nm, and its place is only rough.", "r²SCAN puts the filled d bands of Ag too high, so any transitions from them begin too low, in a true metal by some tenths of an eV.", "The lowest plasmon is taken as the first energy at which ε₁ rises through zero with an ε₂ under 2, or under 5 if that zero is sharp. The strongest peak of energy loss can lie far higher. Over 8 eV ε₁ often grazes zero, so the plasmon can be many eV wide, and another zero could have counted. Its energy hasn't been tested against measurement."], "structure": {"cell": {"a": 4.671, "c": 8.454}, "sites": [["Ba", "1a", 0, 0, 0], ["Ag", "2h", 0.5, 0.5, 0.1691], ["Al", "1b", 0, 0, 0.5], ["Al", "1d", 0.5, 0.5, 0.5], ["Al", "4i", 0, 0.5, 0.325]], "relaxed_in": "r²SCAN", "starting_structure": "a calculated one from the Alexandria database"}, "values": {"unscreened_plasma_energy_of_free_electrons_eV": 5.88, "least_unscreened_plasma_energy_over_polarisations_eV": 3.36, "polarisation_of_plasmon_and_onset": "across c", "lowest_plasmon_eV": 12.09, "interband_onset_eV": null, "reflectance_percent": {"450 nm": 76, "550 nm": 74, "633 nm": 72, "650 nm": 72}, "permittivity_at_633_nm": {"ε1": -15, "ε2": 31}, "dip_in_reflectance": {"wavelength_nm": 660, "reflectance_percent": 72}, "interband_ε2": {"0.5 eV": 127, "0.75 eV": 60, "1 eV": 50, "1.25 eV": 25, "1.5 eV": 22, "2 eV": 30, "3 eV": 12, "5 eV": 2.3}, "plasmonic_quality_−ε1/ε2_at_633_nm": 0.47, "colour_CIELAB": {"L*": 89, "a*": 0, "b*": -1, "C*": 1}, "sunlight_absorbed_by_an_opaque_piece_percent": 25, "daylight_through_a_10_nm_film_percent": 15, "width_of_hyperbolic_range_eV": 0.26, "absorption_of_a_small_sphere_in_water_um2_per_um3": {"400 to 700 nm": 8.1, "700 to 1350 nm": 2.4}, "mean_interband_ε2_from_800_to_2500_nm": 49}, "ground_state": {"method": "r²SCAN", "program": "dft", "energy_above_hull_meV_per_atom": 76, "magnetic_order": "none"}, "notes_on_the_results": {"notes": ["The free electrons' plasma energy is 5.88 eV (6.8 across c and 3.4 along c). The plasmon is given for light polarised across c, where the crystal conducts best. With the transitions between bands, the lowest plasmon lies at 12.09 eV, where that polarisation's ε₁ rises through zero and ε₂, with the free electrons' part, is 0.54.", "Up to 8 eV, the mean ε₂ of the transitions between bands has a local peak of 31 at 1.9 eV. For light polarised across c, the ε₂ of the transitions between bands is already over 1 at 0.3 eV, the lowest energy that is looked at, so no onset is given. A clear window, in which it stays under 1 just above the plasmon, is looked for only where the plasmon lies under 5 eV.", "At 633 nm, by axis, ε is −23 + 25i across c and 1.8 + 43i along c. Depending on the polarisation, it reflects 76% across c and 65% along c, a contrast of 12 points by the unrounded values.", "The absorption of a small sphere of it in water has no strong, clear peak between 0.5 and 5 eV, but rises to 176 μm² per μm³ by 5 eV. The sphere's plasmon needs ε₁ near −3.5 and a small ε₂.", "From 1.30 eV to 1.56 eV the crystal is hyperbolic: ε₁ is negative for one polarisation and positive for another, and in both larger in size than ε₂. The loss matters least at 1.44 eV, where ε is −39 + 22i across c and 25 + 21i along c. Its lower end is set by the positive ε₁, and just beyond it ε is 18 + 18i along c. Its upper end is set by the positive ε₁, and just beyond it ε is 30 + 30i along c."]}, "run_times": {"this_property": ["r²SCAN single point with independent-particle optics (9 atoms, 405 k-points, 94 bands, k·p interpolation between the k-points): 77 s on 4 vCPUs (AMD EPYC)."]}}